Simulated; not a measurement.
{"formula": "In2S3", "space_group": "P6_1", "property": "electric field gradients and quadrupole couplings", "method": {"name": "r²SCAN+rVV10", "program": "dft", "known_error": "In our tests on 74 crystals, 83 quadrupole couplings of various elements lay typically 10% from the measured ones, and within 25% four times in five, though small ones can be far off."}, "notes": ["The gradients are for atoms at rest. Vzz is the tensor's principal value of largest size. A coupling is the size of eQVzz/h, for the isotope's tabulated quadrupole moment Q (Stone, IAEA, INDC(NDS)-0833, 2021). A site's number counts its element's sites in the structure's order.", "Spin–orbit coupling is left out, which can move the gradients at and beside In. In our tests it moved some heavy elements' by next to nothing, and Bi's in Bi₂Se₃ by over half.", "The remaining notes are on the crystal's structure and ground state.", "The gap in r²SCAN+rVV10 is typically 20 to 30% too narrow, by our tests."], "caution": "Some of these results are doubtful; see the notes after them.", "structure": {"cell": {"a": 6.93, "c": 18.528}, "sites": [["In", "6a", -0.0058, 0.2975, 0], ["In", "6a", 0.0231, 0.3545, 0.3597], ["S", "6a", 0.0305, 0.3504, 0.4952], ["S", "6a", 0.0408, 0.3607, 0.1455], ["S", "6a", 0.0716, 0.7306, 0.3558]], "relaxed_in": "r²SCAN+rVV10", "starting_structure": "a guess, made by putting other elements into another crystal's structure, and relaxing or resizing it with learned potentials"}, "values": {"sites": {"In1": {"Vzz_1e21_V_per_m2": 5.77, "asymmetry": 0.58, "Vzz_axis": "towards a neighbouring S", "isotope": "115In", "quadrupole_coupling_size_MHz": 108, "highest_NQR_line_MHz": 17.5}, "In2": {"Vzz_1e21_V_per_m2": 6.68, "asymmetry": 0.69, "Vzz_axis": "at 88° to its shortest bond (to S)", "isotope": "115In", "quadrupole_coupling_size_MHz": 125, "highest_NQR_line_MHz": 20.0}, "S1": {"Vzz_1e21_V_per_m2": -5.89, "asymmetry": 0.62, "isotope": "33S", "quadrupole_coupling_size_MHz": 9.89, "highest_NQR_line_MHz": 5.26}, "S2": {"Vzz_1e21_V_per_m2": -8.27, "asymmetry": 0.67, "isotope": "33S", "quadrupole_coupling_size_MHz": 13.9, "highest_NQR_line_MHz": 7.44}, "S3": {"Vzz_1e21_V_per_m2": -7.03, "asymmetry": 0.82, "isotope": "33S", "quadrupole_coupling_size_MHz": 11.8, "highest_NQR_line_MHz": 6.53}}}, "ground_state": {"method": "r²SCAN+rVV10", "program": "dft", "energy_above_hull_meV_per_atom": 42, "magnetic_order": "none"}, "notes_on_the_results": {"notes": ["By Löwdin's projections, In1's p orbital along the axis of Vzz holds 0.50 electrons, and the two across it 0.50 each on average; In2's p orbital along the axis of Vzz holds 0.48 electrons, and the two across it 0.52 each on average. These counts move charge from anions to cations, so they compare only between sites with like neighbours, and to about 0.03 electron. In our tests an imbalance of under 0.2 electron followed the gradient poorly.", "Where the asymmetry is near 1, Vzz's sign and axis say little.", "The remaining notes are on the crystal's structure and ground state.", "The crystal lies 42 meV per atom above another structure of this formula, a measured one (COD 4000813) in space group I4_1/amd."]}, "run_times": {"this_property": ["r²SCAN+rVV10 single point with electric field gradients (30 atoms, 54 k-points): 20 s on 16 vCPUs (AMD EPYC).", "r²SCAN+rVV10 single point (30 atoms, 54 k-points): 24 s on 16 vCPUs (AMD EPYC).", "Together these used 12 vCPU-minutes."]}}